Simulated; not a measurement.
{"formula": "La4BiPSe2", "space_group": "P2/m", "property": "electric field gradients and quadrupole couplings", "method": {"name": "r²SCAN+rVV10", "program": "dft", "known_error": "In our tests on 74 crystals, 83 quadrupole couplings of various elements lay typically 10% from the measured ones, and within 25% four times in five, though small ones can be far off."}, "notes": ["The gradients are for atoms at rest. Vzz is the tensor's principal value of largest size. A coupling is the size of eQVzz/h, for the isotope's tabulated quadrupole moment Q (Stone, IAEA, INDC(NDS)-0833, 2021, and for Bi arXiv:2503.19488). A site's number counts its element's sites in the structure's order. The gradients are calculated with harder PAW data than usual, which can change the gradients at elements other than Bi by about a tenth.", "Spin–orbit coupling is left out, which can move the gradients at and beside Bi. In our tests it moved some heavy elements' by next to nothing, and Bi's in Bi₂Se₃ by over half."], "caution": "Some of these results are doubtful; see the notes after them.", "values": {"sites": {"La1": {"Vzz_1e21_V_per_m2": -0.96, "asymmetry": 0.98, "isotope": "139La", "quadrupole_coupling_size_MHz": 4.79, "highest_NQR_line_MHz": 0.921}, "La2": {"Vzz_1e21_V_per_m2": 1.12, "asymmetry": 0.52, "isotope": "139La", "quadrupole_coupling_size_MHz": 5.58, "highest_NQR_line_MHz": 1.16}, "Bi": {"Vzz_1e21_V_per_m2": 3.25, "asymmetry": 0.74, "Vzz_axis": "at 51° to its shortest bond (to La)", "isotope": "209Bi", "quadrupole_coupling_size_MHz": 33.1, "highest_NQR_line_MHz": 5.27}, "P": {"Vzz_1e21_V_per_m2": 0.44, "asymmetry": 0.24}, "Se1": {"Vzz_1e21_V_per_m2": -2.06, "asymmetry": 0.77}, "Se2": {"Vzz_1e21_V_per_m2": -1.24, "asymmetry": 0.47}}}, "structure": {"cell": {"a": 7.569, "b": 4.389, "c": 7.672, "beta": 109.41}, "sites": [["La", "2m", 0.2432, 0, 0.7329], ["La", "2n", 0.2546, 0.5, 0.2677], ["Bi", "1a", 0, 0, 0], ["P", "1f", 0, 0.5, 0.5], ["Se", "1e", 0.5, 0.5, 0], ["Se", "1g", 0.5, 0, 0.5]], "relaxed_in": "r²SCAN+rVV10", "starting_structure": "a calculated one from the Alexandria database"}, "ground_state": {"method": "r²SCAN+rVV10", "program": "dft", "energy_above_hull_meV_per_atom": 53, "magnetic_order": "none"}, "notes_on_the_results": {"notes": ["By Löwdin's projections, Bi's p orbital along the axis of Vzz holds 1.28 electrons, and the two across it 1.26 each on average. These counts move charge from anions to cations, so they compare only between sites with like neighbours, and to about 0.03 electron. In our tests an imbalance of under 0.2 electron followed the gradient poorly.", "At La1, La2, P, Se1 and Se2, a coarser mesh of k-points may change the gradient by up to a quarter, or by 0.04 × 10²¹ V/m² where it is small.", "Where the asymmetry is near 1, Vzz's sign and axis say little."]}, "run_times": {"this_property": ["r²SCAN+rVV10 single point with electric field gradients, 2 runs (8 atoms, 800 eV cutoff): 71 s (1,760 k-points) and 1.8 min (840 k-points) on 16 vCPUs.", "r²SCAN+rVV10 single point (8 atoms, 384 k-points): 30 s on 16 vCPUs (Intel Xeon).", "Together these used 56 vCPU-minutes."]}}